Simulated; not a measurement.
{"formula": "Ca3MgU2N6", "space_group": "C2/m", "property": "effective masses", "method": {"name": "r²SCAN without spin–orbit coupling or phonons, as the bare bands' conductivity masses, averaged over each edge's carriers at 300 K", "program": "The DFT code and BoltzTraP2 26.3.1", "known_error": "We have no test on magnets or on bands as narrow as its holes', whose masses depend strongly on the functional, and whose real carriers often hop as small polarons."}, "notes": ["A carrier's mass is the harmonic mean over directions.", "The distance to the next band is the least at one k-point, among the states within 0.1 eV of the edge.", "The masses are averaged over magnetic domains.", "The moments are held in their order, which a real crystal may have lost at 300 K. Another order, even of nearly the same energy, can halve or double a heavy mass.", "Values are capped at 50 mₑ. A heavier mass is only rough, and the interpolation's noise can make it far too light.", "In reality an actinide's 5f bands are much changed by spin–orbit coupling and by correlation, which are left out, so the figures for any edge that is made of them are only a rough guide.", "The remaining notes are on the crystal's structure and ground state.", "A partly filled 5f shell has several states in r²SCAN, and a calculation can end in one that is up to 0.1 eV per atom above the lowest, with another gap and another ranking of the magnetic orders. In our tests against measurement, r²SCAN bound U₂N₃ too strongly, by 0.12 to 0.15 eV per atom, though it had UN's formation energy right.", "The ground state's moments on uranium are the spins alone, without the orbital moments that spin–orbit coupling brings. The real moments on uranium, and their order, may be quite different, or they may vanish.", "r²SCAN puts the filled 5f levels of uranium too high and the empty ones too low, so the real gap may be much wider than r²SCAN's.", "With spin–orbit coupling a gap in r²SCAN is usually too narrow, so it needn't be nearer the real one than the gap without.", "r²SCAN can choose the wrong magnetic order, or give one to a crystal that really has none."], "caution": "Some of these results are doubtful; see the notes after them.", "structure": {"cell": {"a": 14.63, "b": 3.508, "c": 6.915, "beta": 104.96}, "sites": [["Ca", "2a", 0, 0, 0], ["Ca", "4i", 0.3392, 0, 0.6638], ["Mg", "2c", 0, 0, 0.5], ["U", "4i", 0.3392, 0, 0.182], ["N", "4i", 0.1619, 0, 0.6028], ["N", "4i", 0.1779, 0, 0.0631], ["N", "4i", 0.4876, 0, 0.2499]], "relaxed_in": "r²SCAN", "starting_structure": "a calculated one from the Alexandria database"}, "values": {"electron_mass_mₑ": 1.3, "electron_masses_by_direction_mₑ": {"along c": 0.7, "along b": 2.1, "normal to the bc plane": 2.1}, "electron_density_of_states_mass_mₑ": 1.3, "effective_density_of_conduction_states_at_300_K_per_cm3": 3.6e+19, "distance_to_the_next_conduction_band_of_its_spin_eV": 0.15, "hole_mass_mₑ": "over 50", "hole_masses_by_direction_mₑ": {"along b": 27, "at 10° from [101]": "over 50", "at 23° from c": "over 50"}, "hole_density_of_states_mass_mₑ": 19, "effective_density_of_valence_states_at_300_K_per_cm3": 2.1e+21, "distance_to_the_next_valence_band_of_its_spin_eV": 0.09}, "ground_state": {"method": "r²SCAN", "program": "dft", "energy_above_hull_meV_per_atom": 41, "magnetic_order": "antiferromagnetic"}, "notes_on_the_results": {"notes": ["Holes: 27.3 mₑ along b, 56 at 10° from [101] and 280 at 23° from c, with a harmonic mean of 52. Their density-of-states mass, with all bands and valleys, is 18.8 mₑ. At the edge's own wavevector, the next band of its spin lies 0.14 eV lower. Among the states within 0.1 eV of the edge, that vertical distance falls to about 0.09 eV.", "The gap of these bands, 0.78 eV, is well under HSE06's, 2.23, so their edges may be other states than the real ones, or have other shapes.", "The magnetic cell is twice as large as the crystal's primitive cell. That folds the bands, so the next band can be the same one, brought from another wavevector."]}, "run_times": {"this_property": ["r²SCAN single point with band energies, 5 runs (24 atoms, 120 k-points, spin-polarised): from 32 s (bands at 76 k-points) to 2.3 min (bands at 320 k-points) on 16 vCPUs, summing to 6.1 min.", "BoltzTraP2, band interpolation and Boltzmann transport (24 atoms, 14 bands, 532 irreducible k-points): 11 s on 4 vCPUs (AMD EPYC).", "Together these used 99 vCPU-minutes."]}}